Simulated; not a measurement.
{"film": "amorphous In–Ga–Zn oxide (In:Ga:Zn = 1:2:1)", "defect": "one added H", "method": "Plane-wave PAW DFT in VASP 6.6.1, with the potentials In_d, Ga_d_GW, Zn, O and H, at 450 eV, in a periodic amorphous cell of about 72 metal atoms, made self-consistent at the one k-point (¼, ¼, ¼). Each run begins with a rough one in PBEsol, which in a charged cell gives a BRMIX warning, as it starts from neutral atoms. Every run is a single point at a structure that r²SCAN relaxed in our DFT code, in a cell that a learned potential had quenched. A defect's structure is a minimum from a search about one site. It needn't be the lowest there, nor its charge the stable one. The cell has one defect for about 100 O, and a uniform background cancels any charge. Its O are matched to the perfect film's by the least movement, which also names any vacant site, and a distance from the defect is from the nearest of that site and its H. r²SCAN and LAK are meta-GGAs, and HSE06 is a screened hybrid. A quadrupole coupling, as NMR sees it, is C_Q = eQV_zz/h, where V_zz is the largest principal value in size of the electric field gradient at the nucleus, with the atoms at rest and no spin. η is that tensor's asymmetry, from 0 to 1, and near 1 the sign of C_Q means little. Q is 2.85783 for ²H, −25.58 for ¹⁷O, 772 for ¹¹⁵In, 107 for ⁷¹Ga and 122 for ⁶⁷Zn, in mb (Pyykkö, Mol. Phys. 116, 1328, 2018), the last good to 8%. The cores are frozen, so their polarisation is left out. The atoms described are any H, any hydroxyl's O, the nearest metal to any H on metal and, where electrons are trapped, the nearby metal or pair of metals whose spheres gain most s electrons in r²SCAN. Beside an H, those must also match the metals that hold the electrons in our DFT code. If that leaves no O or no metal, the most changed one is added, which is that within 4 Å whose 1s level the defect moves most, up or down. In, Ga and Zn count as bonded to O within 2.65, 2.35 and 2.5 Å, and to H within 2.45, 2.2 and 2.25, and H to O within 1.3.", "film's_making": "The film is modelled by 8 cubic, periodic and stoichiometric cells of 171 atoms, with no surface and no hydrogen of their own. A learned potential cooled each from a melt, at 10 K/ps from 1,900 to 700 K, at no pressure. r²SCAN relaxed the cells to zero pressure, though a cube keeps a shear stress of about 1 GPa, and aged them: it put a vacancy (neutral, and +2) or a proton at each O, or a hydride beside each metal atom, relaxed, undid that and relaxed again, and kept any form that was over 0.04 eV lower with no O–O or metal–metal bond. A wider search can still find lower ones. A sputtered or ALD film isn't made so, and its structure may differ.", "known_errors": "Against PySCF's r²SCAN with all electrons in 11 small molecules, the gradients at In, Ga and Zn were on average 10 to 12% too small with the usual potentials, and 2 to 4% with semicore ones, which free the next s and p shells. With either they were about 4% too small at O, and 3% too large at H. In four cells of amorphous InGaZnO₄, semicore potentials raised In's by 10%, Ga's by 9% and Zn's by 4%. No value here is corrected for that. In five defects' cells with the usual potentials, a cutoff of 600 eV or four k-points moved an element's in r²SCAN by under 1% on average. No larger cell was tried, and no second code has repeated a film.", "lab_check": "Against seven measured couplings of Zn, Ga and O in crystalline oxides and hydroxides, r²SCAN's median miss was 20%, which misses our bar of 15%, LAK's 20% and HSE06's 18%. r²SCAN's were 20 to 26% too small at three Ga, 43% at the one Zn, and up to 17% too large at three O. With semicore potentials, which we tried afterwards, its median miss was 18%. We found none at In or H, or in a film.", "series": "Quadrupole couplings: added H atoms in amorphous In–Ga–Zn oxide (In:Ga:Zn = 1:2:1)", "cell": {"name": "cell 1, site 142", "atoms_with_no_defect": "In18 Ga36 Zn18 O99", "side_Å": 12.86, "film's_density_g/cm³": 5.66}, "charge": "−1", "hydrogen_is": "H on metal", "atoms_within_4_Å_of_the_defect_or_described_below,_by_their_numbers_in_this_cell,_xyz_in_Å": "H 171: 0.00 0.00 0.00; Ga 36: 1.07 1.16 -0.30; Ga 47: -1.34 -0.79 1.87; O 79: 2.20 0.47 1.23; O 142: -0.17 1.81 -1.83; Ga 44: 1.88 -1.31 1.35; O 140: 0.28 -1.69 2.11; O 156: -1.34 1.03 2.20; Ga 33: -0.63 0.18 -2.71; O 106: -2.41 -1.32 0.52; O 168: 2.18 0.80 -1.76; O 131: 2.05 -2.08 -0.32; O 122: 0.27 -1.46 -2.69; O 110: 1.11 2.84 0.44; O 94: -2.31 -0.16 -2.24; Zn 62: 0.57 -3.01 -1.37; In 16: -0.25 2.87 2.00; In 15: -2.64 -2.08 -1.46; In 2: 3.52 -0.76 -1.57; In 8: -1.45 3.44 -1.35", "about_this_form": ["This form came from a search for H on metal, which usually isn't the lowest at this charge: in r²SCAN a hydroxyl beside a metal–metal bond is often lower."], "nuclei": [{"nucleus": "²H of atom 171", "is": "an H on metal", "neighbours_(and_how_many_O_each_metal_has)": "Ga at 1.60 Å (4 O); nearest O at 2.57 and 2.58 Å", "C_Q_MHz": {"r²SCAN": 0.064, "LAK": 0.067, "HSE06": 0.065}, "η": {"r²SCAN": 0.11, "LAK": 0.11, "HSE06": 0.1}}, {"nucleus": "¹⁷O of atom 79", "is": "the most changed O within 4 Å", "neighbours_(and_how_many_O_each_metal_has)": "Ga at 1.82 Å (4 O), Ga at 2.02 Å (4 O), In at 2.12 Å (5 O)", "from_the_defect_Å": 2.57, "in_the_perfect_film": "Ga at 1.85 Å (4 O), Ga at 1.90 Å (4 O), In at 2.23 Å (5 O)", "moved_from_there_Å": 0.34, "in_the_perfect_film_in_r²SCAN": {"C_Q_MHz": 4.82, "η": 0.44}, "C_Q_MHz": {"r²SCAN": 4.2, "LAK": 3.92, "HSE06": 4.4}, "η": {"r²SCAN": 0.35, "LAK": 0.34, "HSE06": 0.37}}, {"nucleus": "⁷¹Ga of atom 36", "is": "the nearest metal to an H on metal", "neighbours": "O at 1.84, 1.87, 2.02 and 2.08 Å; H at 1.60 Å; nearest metal Ga at 3.08 Å", "from_the_defect_Å": 1.6, "in_the_perfect_film": "O at 1.79, 1.83, 1.90 and 1.90 Å; nearest metal In at 3.16 Å", "moved_from_there_Å": 0.45, "in_the_perfect_film_in_r²SCAN": {"C_Q_MHz": 30.8, "η": 0.9}, "C_Q_MHz": {"r²SCAN": 19.7, "LAK": 20.0, "HSE06": 20.4}, "η": {"r²SCAN": 0.95, "LAK": 0.94, "HSE06": 0.94}}], "other_atoms_within_4_Å": {"columns": "the atom (and its neighbours), its distance from the defect in Å, C_Q in MHz in the perfect film in r²SCAN, the same here in r²SCAN, LAK and HSE06, and η here in r²SCAN", "rows": ["Ga 47 (4 O) 2.43 18.6 20.3 20.5 20.8 0.44", "O 142 (In2Ga2, was InGa2) 2.58 5.00 -3.70 -3.55 -3.89 0.42", "Ga 44 (4 O) 2.66 -10.4 12.9 12.9 13.1 0.24", "O 140 (Ga3) 2.72 5.29 5.24 4.75 5.52 0.32", "O 156 (InGa2) 2.78 6.15 6.01 5.53 6.30 0.35", "Ga 33 (4 O) 2.79 17.8 24.4 24.4 25.2 0.79", "O 106 (In2Ga) 2.79 5.56 5.59 5.11 5.86 0.89", "O 168 (In2Ga) 2.92 6.31 6.08 5.67 6.33 0.47", "O 131 (InGa2Zn) 2.94 2.28 1.81 1.70 1.89 0.44", "O 122 (Ga2Zn) 3.08 5.56 5.52 5.16 5.72 0.79", "O 110 (In2Ga) 3.08 5.58 5.65 5.33 5.88 0.17", "O 94 (InGaZn) 3.22 6.06 5.97 5.50 6.17 0.21", "Zn 62 (4 O, was 5 O) 3.36 -28.0 -27.6 -27.9 -28.9 0.57", "In 16 (5 O) 3.50 234 -251 -250 -268 0.96", "In 15 (5 O) 3.67 75 88 86 91 0.52", "In 2 (6 O) 3.93 -90 134 133 142 0.83", "In 8 (5 O) 3.97 -302 -287 -284 -303 0.46"]}, "run_times": ["r²SCAN ground state, with core levels and field gradients, in VASP, 2 runs (171 to 172 atoms): 643 to 694 s each on 16 vCPUs (AMD EPYC).", "LAK ground state, with core levels and field gradients, in VASP (172 atoms): 1,005 s on 16 vCPUs (AMD EPYC).", "HSE06 ground state, with core levels and field gradients, in VASP (172 atoms): 2,026 s on 16 vCPUs (Intel Xeon)."]}